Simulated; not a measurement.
{"series": "recombinative desorption, as the site changes (reaction: Cl* + H* → HCl(g); crystal: Si; face: (001)-2×1; cover of the other sites: none; top layers: with its top two layers of Ge)", "what_changes": "the site", "about": "These values are gathered from the members' own records, and the series may have further members that aren't given here. A pair of members is compared in the methods that have both. The methods disagree on it if two put it in opposite orders, each by more than any stated margin, and it's otherwise too close to tell if one is within that margin. Signs are counted likewise. A percentage is null where the mean size is within the margin. Agreement between methods doesn't show that they're right.", "quantities": [{"quantity": "the barrier from the lowest earlier minimum on the surface to the saddle, in eV", "methods_and_checks": ["Plane-wave PAW DFT on slabs in the DFT code, with no zero-point terms. A learned potential proposed the structures, r²SCAN+rVV10 converged them, and any other method is a single point on those. This sort of step missed our check against measurements. Against 6 measured barriers to the desorption of H₂ from Si, Ge and diamond, and of HCl and HBr from Ge, with zero-point terms added and the lowest of our mechanisms for each, r²SCAN+rVV10 was off by 0.33 eV on average (15% of their mean size), and too high in 4. On the same structures the error was 0.34 eV (15%) in HSE06-D3(BJ), 0.43 eV (19%) in rev-vdW-DF2, 0.49 eV (21%) in RPBE. Of 8 differences over 0.3 eV between those cases, r²SCAN+rVV10 had the right sign in 8, and was off by 0.63 eV (39%) on average. Most of the references rest on desorption peaks with an assumed prefactor, and are uncertain by about 15%. The largest misses, on diamond, are each for one mechanism. RPBE has no dispersion term, so can put a state that dispersion binds, as it does a large adsorbed molecule, far too high. The methods' agreement is therefore also counted without it."], "members": [{"member": "at neighbouring atoms of two dimers in one row (Ge–Cl and Ge–H)", "note": "Its own record lists a doubt.", "r²SCAN+rVV10": 1.27, "HSE06-D3(BJ)": 1.24, "rev-vdW-DF2": 1.05, "RPBE": 1.07}, {"member": "at the two atoms of one dimer (Ge–Cl and Ge–H)", "r²SCAN+rVV10": 1.65, "HSE06-D3(BJ)": 1.67, "rev-vdW-DF2": 1.42, "RPBE": 1.44}], "agreement": {"margin": 0.03, "all methods but RPBE": {"on_each_member's_sign": {"agree": 2, "disagree": 0}, "on_each_pair's_order": {"agree": 1, "disagree": 0}}, "all methods": {"on_each_member's_sign": {"agree": 2, "disagree": 0}, "on_each_pair's_order": {"agree": 1, "disagree": 0}}, "HSE06-D3(BJ) against r²SCAN+rVV10": {"on_each_member's_sign": {"agree": 2, "disagree": 0}, "on_each_pair's_order": {"agree": 1, "disagree": 0}, "mean_difference": -0.005, "mean_absolute_difference_as_percent_of_the_mean_size": 1.7, "mean_absolute_difference_in_changes_between_members_as_percent_of_their_mean_size": 13.2}, "rev-vdW-DF2 against r²SCAN+rVV10": {"on_each_member's_sign": {"agree": 2, "disagree": 0}, "on_each_pair's_order": {"agree": 1, "disagree": 0}, "mean_difference": -0.225, "mean_absolute_difference_as_percent_of_the_mean_size": 15.4, "mean_absolute_difference_in_changes_between_members_as_percent_of_their_mean_size": 2.6}, "RPBE against r²SCAN+rVV10": {"on_each_member's_sign": {"agree": 2, "disagree": 0}, "on_each_pair's_order": {"agree": 1, "disagree": 0}, "mean_difference": -0.205, "mean_absolute_difference_as_percent_of_the_mean_size": 14.0, "mean_absolute_difference_in_changes_between_members_as_percent_of_their_mean_size": 2.6}}}, {"quantity": "the largest rise on the whole way from the reactants to the products, any desorption included, in eV", "methods_and_checks": ["Plane-wave PAW DFT on slabs in the DFT code, with no zero-point terms. A learned potential proposed the structures, r²SCAN+rVV10 converged them, and any other method is a single point on those. This sort of step missed our check against measurements. Against 6 measured barriers to the desorption of H₂ from Si, Ge and diamond, and of HCl and HBr from Ge, with zero-point terms added and the lowest of our mechanisms for each, r²SCAN+rVV10 was off by 0.33 eV on average (15% of their mean size), and too high in 4. On the same structures the error was 0.34 eV (15%) in HSE06-D3(BJ), 0.43 eV (19%) in rev-vdW-DF2, 0.49 eV (21%) in RPBE. Of 8 differences over 0.3 eV between those cases, r²SCAN+rVV10 had the right sign in 8, and was off by 0.63 eV (39%) on average. Most of the references rest on desorption peaks with an assumed prefactor, and are uncertain by about 15%. The largest misses, on diamond, are each for one mechanism. RPBE has no dispersion term, so can put a state that dispersion binds, as it does a large adsorbed molecule, far too high. The methods' agreement is therefore also counted without it."], "members": [{"member": "at neighbouring atoms of two dimers in one row (Ge–Cl and Ge–H)", "note": "Its own record lists a doubt.", "r²SCAN+rVV10": 1.72, "HSE06-D3(BJ)": 1.66, "rev-vdW-DF2": 1.41, "RPBE": 1.07}, {"member": "at the two atoms of one dimer (Ge–Cl and Ge–H)", "r²SCAN+rVV10": 1.92, "HSE06-D3(BJ)": 1.87, "rev-vdW-DF2": 1.57, "RPBE": 1.44}], "agreement": {"margin": 0.03, "all methods but RPBE": {"on_each_member's_sign": {"agree": 2, "disagree": 0}, "on_each_pair's_order": {"agree": 1, "disagree": 0}}, "all methods": {"on_each_member's_sign": {"agree": 2, "disagree": 0}, "on_each_pair's_order": {"agree": 1, "disagree": 0}}, "HSE06-D3(BJ) against r²SCAN+rVV10": {"on_each_member's_sign": {"agree": 2, "disagree": 0}, "on_each_pair's_order": {"agree": 1, "disagree": 0}, "mean_difference": -0.055, "mean_absolute_difference_as_percent_of_the_mean_size": 3.0, "mean_absolute_difference_in_changes_between_members_as_percent_of_their_mean_size": 5.0}, "rev-vdW-DF2 against r²SCAN+rVV10": {"on_each_member's_sign": {"agree": 2, "disagree": 0}, "on_each_pair's_order": {"agree": 1, "disagree": 0}, "mean_difference": -0.33, "mean_absolute_difference_as_percent_of_the_mean_size": 18.1, "mean_absolute_difference_in_changes_between_members_as_percent_of_their_mean_size": 20.0}, "RPBE against r²SCAN+rVV10": {"on_each_member's_sign": {"agree": 2, "disagree": 0}, "on_each_pair's_order": {"agree": 1, "disagree": 0}, "mean_difference": -0.565, "mean_absolute_difference_as_percent_of_the_mean_size": 31.0, "mean_absolute_difference_in_changes_between_members_as_percent_of_their_mean_size": 85.0}}}, {"quantity": "the reaction energy, in eV", "methods_and_checks": ["Plane-wave PAW DFT on slabs in the DFT code, with no zero-point terms. A learned potential proposed the structures, r²SCAN+rVV10 converged them, and any other method is a single point on those. This sort of step missed our check against measurements. Against 6 measured barriers to the desorption of H₂ from Si, Ge and diamond, and of HCl and HBr from Ge, with zero-point terms added and the lowest of our mechanisms for each, r²SCAN+rVV10 was off by 0.33 eV on average (15% of their mean size), and too high in 4. On the same structures the error was 0.34 eV (15%) in HSE06-D3(BJ), 0.43 eV (19%) in rev-vdW-DF2, 0.49 eV (21%) in RPBE. Of 8 differences over 0.3 eV between those cases, r²SCAN+rVV10 had the right sign in 8, and was off by 0.63 eV (39%) on average. Most of the references rest on desorption peaks with an assumed prefactor, and are uncertain by about 15%. The largest misses, on diamond, are each for one mechanism. RPBE has no dispersion term, so can put a state that dispersion binds, as it does a large adsorbed molecule, far too high. The methods' agreement is therefore also counted without it."], "members": [{"member": "at neighbouring atoms of two dimers in one row (Ge–Cl and Ge–H)", "note": "Its own record lists a doubt.", "r²SCAN+rVV10": 1.72, "HSE06-D3(BJ)": 1.66, "rev-vdW-DF2": 1.41, "RPBE": 1.06}, {"member": "at the two atoms of one dimer (Ge–Cl and Ge–H)", "r²SCAN+rVV10": 1.92, "HSE06-D3(BJ)": 1.87, "rev-vdW-DF2": 1.57, "RPBE": 1.24}], "agreement": {"margin": 0.03, "all methods but RPBE": {"on_each_member's_sign": {"agree": 2, "disagree": 0}, "on_each_pair's_order": {"agree": 1, "disagree": 0}}, "all methods": {"on_each_member's_sign": {"agree": 2, "disagree": 0}, "on_each_pair's_order": {"agree": 1, "disagree": 0}}, "HSE06-D3(BJ) against r²SCAN+rVV10": {"on_each_member's_sign": {"agree": 2, "disagree": 0}, "on_each_pair's_order": {"agree": 1, "disagree": 0}, "mean_difference": -0.055, "mean_absolute_difference_as_percent_of_the_mean_size": 3.0, "mean_absolute_difference_in_changes_between_members_as_percent_of_their_mean_size": 5.0}, "rev-vdW-DF2 against r²SCAN+rVV10": {"on_each_member's_sign": {"agree": 2, "disagree": 0}, "on_each_pair's_order": {"agree": 1, "disagree": 0}, "mean_difference": -0.33, "mean_absolute_difference_as_percent_of_the_mean_size": 18.1, "mean_absolute_difference_in_changes_between_members_as_percent_of_their_mean_size": 20.0}, "RPBE against r²SCAN+rVV10": {"on_each_member's_sign": {"agree": 2, "disagree": 0}, "on_each_pair's_order": {"agree": 1, "disagree": 0}, "mean_difference": -0.67, "mean_absolute_difference_as_percent_of_the_mean_size": 36.8, "mean_absolute_difference_in_changes_between_members_as_percent_of_their_mean_size": 10.0}}}]}